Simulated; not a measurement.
{"material": "amorphous Al₃₉Ba₂₅Zr₂₀Si₁₆ oxide", "nominal_atomic_percent": {"Al": 15.26, "Ba": 9.78, "O": 60.86, "Si": 6.26, "Zr": 7.83}, "how_its_cells_were_made": "The learned potential PET-MAD-S 1.6 cooled 6 melts of about 100 atoms (starting temperature 3400 to 4300 K) at 75 to 94 K/ps, with its pressure corrected to DFT's, to 45% of their starting temperature, and then to 300 K in a few ps. VASP, in r²SCAN+rVV10 without spin, then relaxed each glass's atoms and volume at 0 K. Springs kept the hot anions from pairing. So fast a quench leaves more disorder than a real glass has, and the composition may really crystallise or unmix.", "cells": 6, "density": {"method": "The volume that VASP's r²SCAN+rVV10 gave after the learned potential's quench.", "known_error": "It was 4% from the measured density (root mean square) in 45 oxide glasses and dense films.", "g_per_cm3": 4.13}, "thermal_conductivity": {"method": "Calculated by the harmonic theory of Allen and Feldman, in r²SCAN+rVV10 without spin, by our plane-wave PAW DFT code. That relaxed each cell's atoms again at its volume, to 0.003 eV/Å, and found its force constants by perturbation theory, at 500 eV and Γ. They were interpolated to 4×4×4 wavevectors, with the long-ranged forces of the Born charges. A mode's diffusivity sums its couplings to the others by the heat flux, and we gave that sum's delta function a Gaussian's standard deviation of 1.2 meV, which is four spacings of the lower half of the modes. The modes have Bose–Einstein statistics, and the structure is frozen at every temperature. Anharmonicity, the long free paths of sound waves, any electrons' heat and a film's interfaces are left out.", "known_error": "It usually reads low, and it failed its check on films. For about 55 bulk oxide glasses at room temperature, it gave a median 0.8 of the measured value, and 0.65 to 1.1 for eight in ten. About a quarter of those were measured as diffusivities, which we multiplied by our own heat capacities. For 19 oxide and nitride films the median was 0.8 too, but that range was 0.5 to 1.6, and it predicted the changes between one laboratory's films no better than assuming none. In–Zn and In–Ga–Zn oxides read 0.45 to 0.75, and no oxide of Hf or Zr could be checked. Other temperatures are nearly unchecked, and the cold values can be much lower still, as Si₃N₄'s was at 100 K.", "numerical_tests": "In tests on three to fourteen oxide cells each, other k-points, a higher cutoff or HSE06 moved the value at 300 K by under 2%. Twice the atoms moved Al₂O₃'s by 2%, and SiO₂'s by −1 ± 8%. VASP's force constants, with our own sum, agreed within 3% in two cells.", "cautions": ["Some of these results are doubtful; see the notes after them."], "at_300_k_w_per_m_k": 0.672, "its_standard_error_over_the_cells": 0.01, "by_cell_at_300_k_w_per_m_k": {"1": 0.706, "2": 0.641, "3": 0.682, "4": 0.67, "5": 0.635, "6": 0.696}, "thermal_diffusivity_at_300_k_mm2_per_s": 0.335, "by_temperature_w_per_m_k": {"100 K": 0.347, "150 K": 0.473, "200 K": 0.562, "250 K": 0.626, "300 K": 0.672, "400 K": 0.731, "500 K": 0.765, "600 K": 0.786}, "notes_on_the_results": {"cautions": ["In cell 4, some interpolated modes away from Γ are imaginary, and are left out."]}}, "minimum_thermal_conductivity": {"method": "Cahill and Pohl's formula, for comparison, with the speeds of sound from Voigt's averages of VASP's r²SCAN+rVV10 elastic constants. For those a learned potential proposed how the ions follow a strain.", "known_error": "For about 75 oxides and nitrides, the value at 300 K was a median 1.0 times the measured one, and 0.7 to 1.6 for eight in ten. Such cells' Young's moduli average about a fifth under the measured ones, so the speeds are probably a tenth low.", "longitudinal_and_transverse_speeds_km_per_s": [4.99, 2.69], "at_300_k_w_per_m_k": 0.87, "at_high_temperature_w_per_m_k": 0.97}, "thermodynamics": {"method": "Our harmonic sums over the same r²SCAN+rVV10 modes of our DFT code, at constant volume.", "known_error": "They weren't checked against measurements. They leave out anharmonicity, expansion, the glass transition and the configurational entropy.", "heat_capacity_j_per_g_k": {"100 K": 0.204, "150 K": 0.3, "200 K": 0.377, "250 K": 0.438, "300 K": 0.486, "400 K": 0.551, "500 K": 0.591, "600 K": 0.617}, "vibrational_entropy_at_300_k_j_per_k_and_mole_of_atoms": 19.0, "zero_point_energy_mev_per_atom": 78.1}, "vibrations": {"method": "Our sums over the same harmonic r²SCAN+rVV10 modes and Allen–Feldman diffusivities of our DFT code, with the cells pooled. A participation ratio is 1 where all atoms share a mode's energy equally.", "known_error": "They weren't checked against measurements. In four cells of various glasses, VASP's wavenumbers agreed within about 5 cm⁻¹ (root mean square). So small a cell describes the lowest band poorly, and overstates a localised mode's participation ratio.", "columns": ["per cent of the modes", "their mean diffusivity in mm²/s", "per cent of the conductivity at 300 K", "their mean participation ratio at Γ", "per cent of the infrared intensity at Γ, by the Born charges of every cell"], "by_wavenumber_per_cm": {"0 to 100": [10.8, 0.488, 22.0, 0.15, 1.2], "100 to 200": [15.8, 0.402, 25.6, 0.38, 4.4], "200 to 300": [14.9, 0.349, 19.5, 0.43, 6.6], "300 to 400": [13.0, 0.319, 14.0, 0.4, 11.3], "400 to 500": [10.9, 0.257, 8.2, 0.36, 11.7], "500 to 600": [8.2, 0.214, 4.3, 0.28, 11.8], "600 to 700": [7.5, 0.208, 3.1, 0.25, 12.9], "700 to 800": [5.8, 0.155, 1.4, 0.14, 12.6], "800 to 900": [6.4, 0.149, 1.2, 0.12, 12.5], "900 to 1000": [4.2, 0.109, 0.4, 0.08, 8.8], "1000 to 1100": [2.2, 0.122, 0.2, 0.06, 5.5], "1100 to 1200": [0.2, 0.035, 0.0, 0.02, 0.8]}}, "dielectric_response": {"method": "Perturbation theory in r²SCAN+rVV10 by our DFT code, on a shifted 2×2×2 mesh, with the ions' part from the harmonic modes at Γ. One soft mode can dominate that part in a cell, so these are medians over every cell.", "known_error": "These weren't themselves checked against measurements. In 356 oxide cells both constants were a median 2% above those of a method in VASP, whose static constant erred by about 25% against measured oxides. That one was 1.6 to 1.8 times too high for five of nine films with much La or Zr, and only 0.4 to 0.6 of the four highest measured constants, those of Nb₂O₅, SrTa₂O₆, LaLuO₃ and a bismuth borate.", "electronic_dielectric_constant": 3.12, "static_dielectric_constant": 11.1, "mean_born_charges_e": {"Al": 2.67, "Ba": 2.69, "O": -2.0, "Si": 3.11, "Zr": 4.42}}, "run_times": ["r²SCAN+rVV10 relaxation, perturbation theory with a field and Allen–Feldman sums in our DFT code, 6 runs (97 to 102 atoms): 477 to 597 s each on 16 vCPUs (AMD EPYC)."]}